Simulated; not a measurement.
{"formula": "GaN", "space_group": "P6_3mc", "property": "vacancy", "of": {"defect": "N vacancy", "charge": 0}, "method": {"name": "r²SCAN supercell, relaxed in a fixed cell", "program": "dft", "known_error": "In 25 pure metals the vacancy's energy was 0.3 eV from the measured one on average and up to 1.1 eV off, and five vacancies other than O's in compounds with a gap were 0.2 to 1.1 eV too low; no alloy or metallic compound was checked, and of magnetic compounds only two oxides, whose O vacancies were 0.3 and 0.9 eV too high."}, "notes": ["It is in a supercell of 96 atoms that repeats every 10.4 Å.", "In the compound the chemical potential of N is at most its element's, and wherever it is lower, the vacancy costs less by as much.", "This functional tends to spread electrons that may really be localised, with a distortion and a deep level, and no starting structure was made to localise one.", "Only the neutral defect was calculated, though in a crystal with a gap a charged one may cost less.", "The remaining notes are on the crystal's structure and ground state.", "The gap in r²SCAN is typically 20 to 30% too narrow, by our tests."], "caution": "Some of these results are doubtful; see the notes after them.", "structure": {"cell": {"a": 3.183, "c": 5.183}, "sites": [["Ga", "2b", "1/3", "2/3", 0], ["N", "2b", "1/3", "2/3", 0.3769]], "relaxed_in": "r²SCAN", "starting_structure": "a calculated one from the Materials Project"}, "values": {"formation_energy_with_its_atom_put_in_its_element_eV": 4.03, "the_same_with_no_atom_moved_eV": 4.05, "element_as": "N₂ molecules", "change_of_net_moment_muB": null}, "ground_state": {"method": "r²SCAN", "program": "dft", "energy_above_hull_meV_per_atom": 0, "magnetic_order": "none"}, "notes_on_the_results": {"notes": ["Relaxing moves the nearest atoms: 4 Ga by 0.03 Å inwards on average.", "It has no moment in this cell, where both spins share an odd number of electrons equally, though a lone vacancy would have at least one unpaired. The crystal's gap in r²SCAN is 2.35 eV, and the vacancy leaves 1.0 electrons in the conduction band or near it. Electrons or holes crowd the band of so small a cell, and an estimate of that, 0.52 eV, has been taken off the energy. Even so, the vacancy's energy can lie 0.5 eV from a lone one's.", "A learned potential (PET-OMat) gave DFT its first guess, and found no other low minimum by pushing the atoms around this vacancy."]}, "run_times": {"this_property": ["The learned potential PET-OMat, relaxations of a supercell with a vacancy (95 atoms, 1 defect position): 31 s on 16 vCPUs (AMD EPYC).", "r²SCAN relaxation in a fixed cell, 2 runs (2×2×2 k-mesh, 4 steps): 60 s (95 atoms) and 4.1 min (96 atoms) on 16 vCPUs (AMD EPYC).", "r²SCAN single point, 4 runs (95 atoms): from 29 s (2×2×2 k-mesh) to 4.6 min (2×2×2 k-mesh, spin-polarised) on 16 vCPUs, summing to 8.0 min.", "r²SCAN single point, 2 runs (4 atoms): 2 s (192 k-points) and 4 s (648 k-points) on 4 vCPUs (Intel Xeon).", "Together these used 3.6 vCPU-hours.", "Its runs, timed or not, include those on the perfect crystal, but not any shared ones behind its element's energy."]}}